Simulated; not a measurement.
{"formula": "K2Pb2O3", "space_group": "I2_13", "property": "Pockels effect", "method": {"name": "r²SCAN perturbation theory for χ⁽²⁾, the Raman tensors, the Born charges and the vibrations at Γ, in a clamped cell at 0 K and at low optical frequency", "program": "The DFT code, with our own scripts for combining those by Veithen, Gonze and Ghosez's formula", "known_error": "In our tests on ten bulk crystals with gaps over 1.5 eV in r²SCAN, a main entry was typically 16% from the measured one and 0.6 to 1.3 times it, but three or four times off against films of AlN and GaN, and other entries were rougher."}, "notes": ["r is in Voigt's notation, with x, y and z along a, b and c. Symmetry gives the entries that aren't listed, and all change sign in the inverted crystal.", "Each largest value is over all polarisations of the light and directions of the field. The field's sense, which isn't given, is the one that makes r positive, and its parts' signs follow that.", "A field E changes the refractive index n by −n³rE/2.", "A direction in square brackets is a lattice vector's.", "The values leave out spin–orbit coupling.", "The remaining notes are on the crystal's structure and ground state.", "The gap in r²SCAN is typically 20 to 30% too narrow, by our tests.", "With spin–orbit coupling a gap in r²SCAN is usually too narrow, so it needn't be nearer the real one than the gap without."], "caution": "The crystal's structure or ground state is in some doubt; see the notes after the results.", "structure": {"cell": {"a": 8.45}, "sites": [["K", "8a", 0.0239, 0.0239, 0.0239], ["Pb", "8a", 0.2567, 0.2567, 0.2567], ["O", "12b", 0.2858, 0, 0.25]], "relaxed_in": "r²SCAN", "starting_structure": "a measured one from the Crystallography Open Database"}, "values": {"largest_r_pm_per_V": 0.61, "largest_n3r_pm_per_V": 6.22, "largest_n3r_over_the_permittivity_along_the_field_pm_per_V": 0.64, "of_the_largest_r": {"light_polarised": "along [111]", "field": "along [111]", "electrons_part_pm_per_V": 0.19, "ions_part_pm_per_V": 0.42, "clamped_permittivity_along_the_field": 9.71, "vibrations_that_give_most": [{"frequency_cm-1": 435, "part_pm_per_V": 0.35, "kinetic_energy": "96% on O"}, {"frequency_cm-1": 88, "part_pm_per_V": -0.15, "kinetic_energy": "47% on Pb, 27% on O and 26% on K"}, {"frequency_cm-1": 270, "part_pm_per_V": 0.14, "kinetic_energy": "97% on O"}]}, "r_pm_per_V": {"r41": 0.53}, "electrons_parts_pm_per_V": {"r41": 0.17}, "ions_parts_pm_per_V": {"r41": 0.36}, "refractive_index": 2.163}, "ground_state": {"method": "r²SCAN", "program": "dft", "energy_above_hull_meV_per_atom": 0, "magnetic_order": "none"}, "notes_on_the_results": {"notes": ["The electrons' response keeps r²SCAN's own gap, which is about 2.0 eV on its k-mesh, though a mesh can miss the band edges. The cell is clamped, as above its acoustic resonances, so the part that a piezoelectric strain adds is left out.", "The product n³r is largest for about the same light and field as r.", "The ratio of n³r to the clamped permittivity along the field is largest for about the same light and field as r.", "The remaining notes are on the crystal's structure and ground state.", "Learned potentials relaxed some other structures of this formula and put them higher, and DFT didn't calculate them, so one may still be lower."]}, "run_times": {"this_property": ["r²SCAN DFPT Raman tensors and χ⁽²⁾ with their ground state (14 atoms, 4×4×4 k-mesh, 6×6×6 k-mesh for the density and further k-points of its own for the field's response): 3.2 min on 16 vCPUs (AMD EPYC).", "r²SCAN DFPT Γ-point phonons, permittivity and Born charges with their ground state (14 atoms, 4×4×4 k-mesh, further k-points of its own for the field's response): 52 s on 16 vCPUs (AMD EPYC).", "Together these used 65 vCPU-minutes."]}}